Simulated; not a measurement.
{"formula": "CaGeO3", "space_group": "P-1", "property": "Raman spectrum", "method": {"name": "harmonic modes at Γ, from force constants, Born charges and Raman tensors by perturbation theory in r²SCAN, with Placzek's formula for a powder's areas at 532 nm and 300 K, off resonance", "program": "The DFT code, with our own scripts for the modes, their symmetries and their areas", "known_error": "In our tests on 40 insulators, half of 110 measured Raman lines were met within 1.4%, and nine in ten within 7%; the line of largest area was the one that is measured strongest in 8 of 10 crystals (whose spectra we took from memory), and no efficiency was set against a measured one."}, "notes": ["Strongest means of largest area. Widths aren't calculated, and a narrow line may stand taller.", "Only a few kinds of bond are examined in naming a mode's motion, so it may also stretch others.", "The remaining notes are on the crystal's structure and ground state.", "A real form can lie above another if it is made at high pressure or temperature. DFT can also misrank two forms, as r²SCAN puts rutile above anatase, and hcp Co above bcc.", "The gap in r²SCAN is typically 20 to 30% too narrow, by our tests."], "caution": "Some of these results are doubtful; see the notes after them.", "values": {"lines_allowed_by_symmetry": 45, "strongest_line_cm-1": 806, "strongest_line_percent_of_area": 21, "strongest_line_efficiency_1e-9_per_cm_per_sr": 58, "total_efficiency_1e-9_per_cm_per_sr": 280, "lines": [{"frequency_cm-1": 63, "symmetry": "Ag", "area_percent_of_strongest": 1, "kinetic_energy_and_motion": "Ge 48%, O 37%, Ca 16%"}, {"frequency_cm-1": 73, "symmetry": "Ag", "area_percent_of_strongest": 5, "kinetic_energy_and_motion": "Ge 63%, O 29%"}, {"frequency_cm-1": 81, "symmetry": "Ag", "area_percent_of_strongest": 7, "kinetic_energy_and_motion": "O 51%, Ca 26%, Ge 23%"}, {"frequency_cm-1": 97, "symmetry": "Ag", "area_percent_of_strongest": 7, "kinetic_energy_and_motion": "O 48%, Ge 35%, Ca 17%"}, {"frequency_cm-1": 120, "symmetry": "Ag", "area_percent_of_strongest": 6, "kinetic_energy_and_motion": "Ge 38%, O 38%, Ca 24%"}, {"frequency_cm-1": 130, "symmetry": "Ag", "area_percent_of_strongest": 4, "kinetic_energy_and_motion": "O 42%, Ge 39%, Ca 20%"}, {"frequency_cm-1": 138, "symmetry": "Ag", "area_percent_of_strongest": 5, "kinetic_energy_and_motion": "Ca 43%, O 30%, Ge 27%"}, {"frequency_cm-1": 146, "symmetry": "Ag", "area_percent_of_strongest": 2, "kinetic_energy_and_motion": "O 48%, Ca 32%, Ge 20%"}, {"frequency_cm-1": 151, "symmetry": "Ag", "area_percent_of_strongest": 5, "kinetic_energy_and_motion": "O 54%, Ca 27%, Ge 19%"}, {"frequency_cm-1": 157, "symmetry": "Ag", "area_percent_of_strongest": 2, "kinetic_energy_and_motion": "O 47%, Ge 27%, Ca 26%"}, {"frequency_cm-1": 173, "symmetry": "Ag", "area_percent_of_strongest": 2, "kinetic_energy_and_motion": "Ca 49%, Ge 28%, O 23%"}, {"frequency_cm-1": 187, "symmetry": "Ag", "area_percent_of_strongest": 9, "kinetic_energy_and_motion": "Ca 55%, O 23%, Ge 22%"}, {"frequency_cm-1": 197, "symmetry": "Ag", "area_percent_of_strongest": 1, "kinetic_energy_and_motion": "Ca 39%, Ge 34%, O 28%"}, {"frequency_cm-1": 214, "symmetry": "Ag", "area_percent_of_strongest": 6, "kinetic_energy_and_motion": "Ca 63%, O 28%"}, {"frequency_cm-1": 217, "symmetry": "Ag", "area_percent_of_strongest": 2, "kinetic_energy_and_motion": "Ca 50%, O 34%, Ge 16%"}, {"frequency_cm-1": 226, "symmetry": "Ag", "area_percent_of_strongest": 5, "kinetic_energy_and_motion": "Ca 74%, O 17%"}, {"frequency_cm-1": 238, "symmetry": "Ag", "area_percent_of_strongest": 5, "kinetic_energy_and_motion": "Ca 48%, O 44%"}, {"frequency_cm-1": 244, "symmetry": "Ag", "area_percent_of_strongest": 3, "kinetic_energy_and_motion": "O 60%, Ge 24%, Ca 17%"}, {"frequency_cm-1": 256, "symmetry": "Ag", "area_percent_of_strongest": 10, "kinetic_energy_and_motion": "O 62%, Ge 23%, Ca 15%"}, {"frequency_cm-1": 262, "symmetry": "Ag", "area_percent_of_strongest": 8, "kinetic_energy_and_motion": "O 62%, Ca 28%"}, {"frequency_cm-1": 277, "symmetry": "Ag", "area_percent_of_strongest": 9, "kinetic_energy_and_motion": "O 64%, Ca 27%"}, {"frequency_cm-1": 291, "symmetry": "Ag", "area_percent_of_strongest": 7, "kinetic_energy_and_motion": "O 57%, Ca 25%, Ge 18%"}, {"frequency_cm-1": 299, "symmetry": "Ag", "area_percent_of_strongest": 14, "kinetic_energy_and_motion": "O 46%, Ca 41%"}, {"frequency_cm-1": 315, "symmetry": "Ag", "area_percent_of_strongest": 16, "kinetic_energy_and_motion": "O 48%, Ca 28%, Ge 24%"}, {"frequency_cm-1": 327, "symmetry": "Ag", "area_percent_of_strongest": 5, "kinetic_energy_and_motion": "O 82%"}, {"frequency_cm-1": 328, "symmetry": "Ag", "area_percent_of_strongest": 5, "kinetic_energy_and_motion": "O 47%, Ca 32%, Ge 21%"}, {"frequency_cm-1": 345, "symmetry": "Ag", "area_percent_of_strongest": 7, "kinetic_energy_and_motion": "O 81%"}, {"frequency_cm-1": 355, "symmetry": "Ag", "area_percent_of_strongest": 18, "kinetic_energy_and_motion": "O 81%"}, {"frequency_cm-1": 360, "symmetry": "Ag", "area_percent_of_strongest": 7, "kinetic_energy_and_motion": "O 75%, Ge 20%"}, {"frequency_cm-1": 372, "symmetry": "Ag", "area_percent_of_strongest": "<1", "kinetic_energy_and_motion": "O 74%"}, {"frequency_cm-1": 389, "symmetry": "Ag", "area_percent_of_strongest": 7, "kinetic_energy_and_motion": "O 84%"}, {"frequency_cm-1": 400, "symmetry": "Ag", "area_percent_of_strongest": 2, "kinetic_energy_and_motion": "O 79%, Ge 16%"}, {"frequency_cm-1": 430, "symmetry": "Ag", "area_percent_of_strongest": 4, "kinetic_energy_and_motion": "O 68%, Ge 28%"}, {"frequency_cm-1": 472, "symmetry": "Ag", "area_percent_of_strongest": 28, "kinetic_energy_and_motion": "O 63%, Ge 32%"}, {"frequency_cm-1": 522, "symmetry": "Ag", "area_percent_of_strongest": 6, "kinetic_energy_and_motion": "O 71%, Ge 28%"}, {"frequency_cm-1": 531, "symmetry": "Ag", "area_percent_of_strongest": 45, "kinetic_energy_and_motion": "O 84%, Ge 15%"}, {"frequency_cm-1": 733, "symmetry": "Ag", "area_percent_of_strongest": 7, "kinetic_energy_and_motion": "O 89%; stretches Ge–O"}, {"frequency_cm-1": 757, "symmetry": "Ag", "area_percent_of_strongest": 1, "kinetic_energy_and_motion": "O 90%; stretches Ge–O"}, {"frequency_cm-1": 776, "symmetry": "Ag", "area_percent_of_strongest": "<1", "kinetic_energy_and_motion": "O 91%; stretches Ge–O"}, {"frequency_cm-1": 785, "symmetry": "Ag", "area_percent_of_strongest": 12, "kinetic_energy_and_motion": "O 79%, Ge 21%; stretches Ge–O"}, {"frequency_cm-1": 806, "symmetry": "Ag", "area_percent_of_strongest": 100, "kinetic_energy_and_motion": "O 88%; stretches Ge–O"}, {"frequency_cm-1": 809, "symmetry": "Ag", "area_percent_of_strongest": 13, "kinetic_energy_and_motion": "O 80%, Ge 20%; stretches Ge–O"}, {"frequency_cm-1": 828, "symmetry": "Ag", "area_percent_of_strongest": 69, "kinetic_energy_and_motion": "O 84%, Ge 16%; stretches Ge–O"}, {"frequency_cm-1": 869, "symmetry": "Ag", "area_percent_of_strongest": "<1", "kinetic_energy_and_motion": "O 95%; stretches Ge–O"}, {"frequency_cm-1": 943, "symmetry": "Ag", "area_percent_of_strongest": 1, "kinetic_energy_and_motion": "O 95%; stretches Ge–O"}], "optical_modes_by_where_symmetry_allows_them": {"Raman": "45Ag", "infrared": "42Au"}, "mean_electronic_permittivity": 2.95}, "structure": {"cell": {"a": 7.301, "b": 7.543, "c": 8.135, "alpha": 103.48, "beta": 94.69, "gamma": 90.11}, "sites": [["Ca", "2i", 0.0305, 0.2536, 0.0124], ["Ca", "2i", 0.2586, 0.9268, 0.7078], ["Ca", "2i", 0.2613, 0.426, 0.7084], ["Ge", "2i", 0.2221, 0.5558, 0.3223], ["Ge", "2i", 0.2251, 0.1063, 0.3184], ["Ge", "2i", 0.4466, 0.7738, 0.0945], ["O", "2i", 0.026, 0.5735, 0.192], ["O", "2i", 0.0278, 0.0239, 0.1883], ["O", "2i", 0.2252, 0.6373, 0.538], ["O", "2i", 0.2304, 0.1267, 0.5321], ["O", "2i", 0.2594, 0.3197, 0.2707], ["O", "2i", 0.2892, 0.7257, 0.9194], ["O", "2i", 0.3165, 0.2292, 0.904], ["O", "2i", 0.4186, 0.6296, 0.2387], ["O", "2i", 0.421, 0.9969, 0.2261]], "relaxed_in": "r²SCAN", "starting_structure": "a measured one from the Crystallography Open Database"}, "ground_state": {"method": "r²SCAN", "program": "dft", "energy_above_hull_meV_per_atom": 12, "magnetic_order": "none"}, "notes_on_the_results": {"notes": ["The line at 828 cm⁻¹ is 69% as strong as the strongest, so the calculation's error could make them change places.", "In the vibration at 806 cm⁻¹, with the largest move of an atom taken as 0.1 Å, the first-order changes of length include −0.04 to +0.12 Å for Ge–O (1.71 to 1.80 Å long, and changing most at 1.74) and −0.07 to +0.02 Å for Ca–O (2.30 to 2.54 Å long, and changing most at 2.35).", "For the three strongest lines, the sites with at least 15% of the kinetic energy are: O2 (31%) and O3 (20%) in the Ag line at 806 cm⁻¹; O4 (71%) in the Ag line at 828 cm⁻¹; O9 (58%) and O8 (16%) in the Ag line at 531 cm⁻¹. An element's sites are numbered in the structure's order.", "A separate calculation of its harmonic spectrum, by frozen waves, found no imaginary mode at its own wavevectors.", "The remaining notes are on the crystal's structure and ground state.", "The crystal lies 12 meV per atom above another structure of this formula, one from the Materials Project in space group I4_1/a."]}, "run_times": {"this_property": ["r²SCAN DFPT Γ-point phonons, permittivity and Born charges with their ground state (30 atoms, 24 k-points, further k-points of its own for the field's response): 2.0 min on 16 vCPUs (AMD EPYC).", "r²SCAN DFPT Raman tensors and χ⁽²⁾ with their ground state (30 atoms, 12 k-points, 3×3×3 k-mesh for the density and further k-points of its own for the field's response): 3.8 min on 16 vCPUs (AMD EPYC).", "Together these used 93 vCPU-minutes."]}}